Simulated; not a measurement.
{"formula": "Rb2NaMgBr5", "space_group": "Cmc2_1", "property": "electric field gradients and quadrupole couplings", "method": {"name": "r²SCAN+rVV10", "program": "dft", "known_error": "In our tests on 74 crystals, 83 quadrupole couplings of various elements lay typically 10% from the measured ones, and within 25% four times in five, though small ones can be far off."}, "notes": ["The gradients are for atoms at rest. Vzz is the tensor's principal value of largest size. A coupling is the size of eQVzz/h, for the isotope's tabulated quadrupole moment Q (Stone, IAEA, INDC(NDS)-0833, 2021). A site's number counts its element's sites in the structure's order.", "The remaining notes are on the crystal's structure and ground state.", "The gap of a halide in r²SCAN+rVV10 is typically 25 to 35% too narrow, by our tests."], "caution": "Some of these results are doubtful; see the notes after them.", "values": {"sites": {"Rb1": {"Vzz_1e21_V_per_m2": -6.01, "asymmetry": 0.12, "isotope": "87Rb", "quadrupole_coupling_size_MHz": 19.4, "highest_NQR_line_MHz": 9.72}, "Rb2": {"Vzz_1e21_V_per_m2": -2.54, "asymmetry": 0.23, "isotope": "87Rb", "quadrupole_coupling_size_MHz": 8.19, "highest_NQR_line_MHz": 4.13}, "Na": {"Vzz_1e21_V_per_m2": -1.26, "asymmetry": 0.76, "isotope": "23Na", "quadrupole_coupling_size_MHz": 3.17, "highest_NQR_line_MHz": 1.73}, "Mg": {"Vzz_1e21_V_per_m2": -0.89, "asymmetry": 0.65, "isotope": "25Mg", "quadrupole_coupling_size_MHz": 4.3, "highest_NQR_line_MHz": 1.2}, "Br1": {"Vzz_1e21_V_per_m2": 11.9, "asymmetry": 0.36, "Vzz_axis": "towards a neighbouring Mg", "isotope": "79Br", "quadrupole_coupling_size_MHz": 88.6, "highest_NQR_line_MHz": 45.2}, "Br2": {"Vzz_1e21_V_per_m2": -13.2, "asymmetry": 0.75, "Vzz_axis": "along b", "isotope": "79Br", "quadrupole_coupling_size_MHz": 98.2, "highest_NQR_line_MHz": 53.5}, "Br3": {"Vzz_1e21_V_per_m2": 10.4, "asymmetry": 0.92, "Vzz_axis": "along a", "isotope": "79Br", "quadrupole_coupling_size_MHz": 77.4, "highest_NQR_line_MHz": 43.8}, "Br4": {"Vzz_1e21_V_per_m2": 13.5, "asymmetry": 0.46, "Vzz_axis": "towards a neighbouring Mg", "isotope": "79Br", "quadrupole_coupling_size_MHz": 101, "highest_NQR_line_MHz": 52.2}, "Br5": {"Vzz_1e21_V_per_m2": 2.43, "asymmetry": 0.82, "Vzz_axis": "at 39° to its shortest bond (to Na)", "isotope": "79Br", "quadrupole_coupling_size_MHz": 18.1, "highest_NQR_line_MHz": 10.0}}}, "structure": {"cell": {"a": 4.212, "b": 18.549, "c": 14.791}, "sites": [["Rb", "4a", 0, 0.0952, 0], ["Rb", "4a", 0, 0.1444, 0.3702], ["Na", "4a", 0, 0.4649, 0.2151], ["Mg", "4a", 0, 0.2138, 0.6477], ["Br", "4a", 0, 0.0745, 0.6047], ["Br", "4a", 0, 0.2719, 0.0245], ["Br", "4a", 0, 0.3086, 0.267], ["Br", "4a", 0, 0.3549, 0.6767], ["Br", "4a", 0, 0.4925, 0.8896]], "relaxed_in": "r²SCAN+rVV10", "starting_structure": "a calculated one from the Alexandria database"}, "ground_state": {"method": "r²SCAN+rVV10", "program": "dft", "energy_above_hull_meV_per_atom": 58, "magnetic_order": "none"}, "notes_on_the_results": {"notes": ["By Löwdin's projections, Br1's p orbital along the axis of Vzz holds 1.88 electrons, and the two across it 1.93 each on average; Br2's p orbital along the axis of Vzz holds 1.96 electrons, and the two across it 1.90 each on average; Br4's p orbital along the axis of Vzz holds 1.87 electrons, and the two across it 1.95 each on average. These counts move charge from anions to cations, so they compare only between sites with like neighbours, and to about 0.03 electron. In our tests an imbalance of under 0.2 electron followed the gradient poorly.", "Where the asymmetry is near 1, Vzz's sign and axis say little.", "The remaining notes are on the crystal's structure and ground state.", "The crystal's relaxation moved far from the starting structure."]}, "run_times": {"this_property": ["r²SCAN+rVV10 single point with electric field gradients (18 atoms, 80 k-points): 25 s on 16 vCPUs (Intel Xeon).", "r²SCAN+rVV10 single point (18 atoms, 80 k-points): 32 s on 16 vCPUs (Intel Xeon).", "Together these used 15 vCPU-minutes."]}}